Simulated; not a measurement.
{"formula": "LiYUS4", "space_group": "Imma", "property": "band gap", "method": {"name": "HSE06, without phonons or spin–orbit coupling", "program": "dft", "known_error": "We have no test on such magnets, and in our tests on four magnetic dioxides of actinides HSE06 missed the measured gap by 0.3 eV on average."}, "notes": ["HSE06 with spin–orbit coupling isn't set up here for magnets.", "Spin–orbit coupling, which is left out, splits a partly filled f shell, and may change this gap markedly.", "The remaining notes are on the crystal's structure and ground state.", "A partly filled 5f shell has several states in r²SCAN, and a calculation can end in one that is up to 0.1 eV per atom above the lowest, with another gap and another ranking of the magnetic orders.", "The ground state's moments on uranium are the spins alone, without the orbital moments that spin–orbit coupling brings. The real moments on uranium, and their order, may be quite different, or they may vanish.", "r²SCAN puts the filled 5f levels of uranium too high and the empty ones too low, which can close a gap, and then makes its magnetic order unreliable.", "r²SCAN+rVV10 can give a metal moments that are too large, or that the real one lacks, and can choose the wrong order."], "caution": "Some of these results are doubtful; see the notes after them.", "values": {"band_gap_eV": 2.22, "gap_type": "direct", "valence_top_at": "Γ", "conduction_bottom_at": "Γ", "least_direct_gap_eV": 2.22, "band_gap_with_spin_orbit_eV": null}, "structure": {"cell": {"a": 7.809, "b": 8.06, "c": 11.133}, "sites": [["Li", "4e", 0, 0.25, 0.6337], ["Y", "4c", 0.25, 0.25, 0.25], ["U", "4a", 0, 0, 0], ["S", "8h", 0, 0.0137, 0.2416], ["S", "8i", 0.2343, 0.25, 0.0044]], "relaxed_in": "r²SCAN+rVV10", "starting_structure": "a calculated one from the Alexandria database"}, "ground_state": {"method": "r²SCAN+rVV10", "program": "dft", "energy_above_hull_meV_per_atom": 51, "band_gap_eV": 0.0, "band_gap_with_spin_orbit_eV": 0.0, "magnetic_order": "ferromagnetic", "kind_of_order_is_decided_in_this_method": false}, "notes_on_the_results": {"notes": ["Both edges belong to the majority spin.", "HSE06's state is the lower of two that were found with the d or f orbitals filled differently, by 6 meV per atom.", "The structure was relaxed as a metal's, since r²SCAN+rVV10 leaves it no gap.", "The remaining notes are on the crystal's structure and ground state.", "The magnetic order is undecided, since the lowest states are too close to rank with confidence.", "The ground state's bands, in r²SCAN+rVV10, touch or overlap only slightly, and that functional can close a real gap."]}, "run_times": {"this_property": ["HSE06 single point with band energies (14 atoms, 48 k-points, bands at 5 k-points, spin-polarised): 7.0 min on 16 vCPUs (Intel Xeon).", "HSE06 single point with band energies (14 atoms, 48 k-points, bands at 5 k-points, spin-polarised): 5.6 min on 32 vCPUs (Intel Xeon).", "PBEsol+U single point, 3 runs (14 atoms, 2×2×2 k-mesh, spin-polarised): 15 to 92 s each on 4 vCPUs (Intel Xeon), summing to 2.4 min.", "PBEsol+U search for the lowest filling of the orbitals (14 atoms, 2×2×2 k-mesh, spin-polarised, light settings): 38 s on 4 vCPUs (Intel Xeon).", "Together these used 5.1 vCPU-hours."]}}